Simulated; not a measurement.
{"series": "on hydroxylated hexagonal La₂O₃(0001), with 10.0 OH per nm²: first TaL₅ binds at O–H and loses L as HL; and in this step H₂O replaces the grafted group's L with OH, releasing HL", "what_changes": "the ligand L", "about": "These values are gathered from the members' own records, and the series may have further members that aren't given here. A pair of members is compared in the methods that have both. The methods disagree on it if two put it in opposite orders, each by more than any stated margin, and it's otherwise too close to tell if one is within that margin. Signs are counted likewise. A percentage is null where the mean size is within the margin. Agreement between methods doesn't show that they're right.", "quantities": [{"quantity": "the adsorption energy, in eV", "methods_and_checks": ["Plane-wave PAW DFT on slabs in the DFT code, with no zero-point terms. A learned potential proposed the structures, r²SCAN+rVV10 converged them, and any other method is a single point on those. This sort of step missed our check against measurements. Against 4 measured apparent activation energies, of silanes with silica's OH and of water with Al–CH₃, with zero-point terms added, r²SCAN+rVV10 was off by 0.27 eV on average (31% of their mean size), and too low in 2. On the same structures the error was 0.26 eV (30%) in HSE06-D3(BJ), 0.28 eV (33%) in rev-vdW-DF2, 0.48 eV (56%) in RPBE. Of 5 differences over 0.3 eV between those cases, r²SCAN+rVV10 had the right sign in 3, and was off by 0.45 eV (55%) on average. One reference was measured in supercritical CO₂, and one is our slope through two measured rates. No barrier of a metal precursor, or on a nitride, was checked. As a rough test of energies, one molecule's ligand exchanges in r²SCAN+rVV10 released this share of a whole cycle's measured heat, which includes the film's condensation: 72% for Al₂O₃. RPBE has no dispersion term, so can put a state that dispersion binds, as it does a large adsorbed molecule, far too high. The methods' agreement is therefore also counted without it."], "members": [{"member": "Cl", "note": "Its own record lists a doubt. In its adsorbed state a bond of the surface's own has already changed.", "r²SCAN+rVV10": -0.89, "HSE06-D3(BJ)": -0.81, "rev-vdW-DF2": -0.76, "RPBE": -0.34, "ωB97M-V": -0.83}, {"member": "NMe₂", "note": "Its own record lists a doubt.", "r²SCAN+rVV10": -0.89, "HSE06-D3(BJ)": -0.81, "rev-vdW-DF2": -0.79, "RPBE": -0.27, "ωB97M-V": -0.78}], "agreement": {"margin": 0.03, "all methods but RPBE": {"on_each_member's_sign": {"agree": 2, "disagree": 0}, "on_each_pair's_order": {"agree": 0, "disagree": 0, "too_close_to_tell": 1}}, "all methods": {"on_each_member's_sign": {"agree": 2, "disagree": 0}, "on_each_pair's_order": {"agree": 0, "disagree": 0, "too_close_to_tell": 1}}, "HSE06-D3(BJ) against r²SCAN+rVV10": {"on_each_member's_sign": {"agree": 2, "disagree": 0}, "on_each_pair's_order": {"agree": 0, "disagree": 0, "too_close_to_tell": 1}, "mean_difference": 0.08, "mean_absolute_difference_as_percent_of_the_mean_size": 9.0, "mean_absolute_difference_in_changes_between_members_as_percent_of_their_mean_size": null}, "rev-vdW-DF2 against r²SCAN+rVV10": {"on_each_member's_sign": {"agree": 2, "disagree": 0}, "on_each_pair's_order": {"agree": 0, "disagree": 0, "too_close_to_tell": 1}, "mean_difference": 0.115, "mean_absolute_difference_as_percent_of_the_mean_size": 12.9, "mean_absolute_difference_in_changes_between_members_as_percent_of_their_mean_size": null}, "ωB97M-V against r²SCAN+rVV10": {"on_each_member's_sign": {"agree": 2, "disagree": 0}, "on_each_pair's_order": {"agree": 0, "disagree": 0, "too_close_to_tell": 1}, "mean_difference": 0.085, "mean_absolute_difference_as_percent_of_the_mean_size": 9.6, "mean_absolute_difference_in_changes_between_members_as_percent_of_their_mean_size": null}, "RPBE against r²SCAN+rVV10": {"on_each_member's_sign": {"agree": 2, "disagree": 0}, "on_each_pair's_order": {"agree": 0, "disagree": 0, "too_close_to_tell": 1}, "mean_difference": 0.585, "mean_absolute_difference_as_percent_of_the_mean_size": 65.7, "mean_absolute_difference_in_changes_between_members_as_percent_of_their_mean_size": null}}}, {"quantity": "the reaction energy, in eV", "methods_and_checks": ["Plane-wave PAW DFT on slabs in the DFT code, with no zero-point terms. A learned potential proposed the structures, r²SCAN+rVV10 converged them, and any other method is a single point on those. This sort of step missed our check against measurements. Against 4 measured apparent activation energies, of silanes with silica's OH and of water with Al–CH₃, with zero-point terms added, r²SCAN+rVV10 was off by 0.27 eV on average (31% of their mean size), and too low in 2. On the same structures the error was 0.26 eV (30%) in HSE06-D3(BJ), 0.28 eV (33%) in rev-vdW-DF2, 0.48 eV (56%) in RPBE. Of 5 differences over 0.3 eV between those cases, r²SCAN+rVV10 had the right sign in 3, and was off by 0.45 eV (55%) on average. One reference was measured in supercritical CO₂, and one is our slope through two measured rates. No barrier of a metal precursor, or on a nitride, was checked. As a rough test of energies, one molecule's ligand exchanges in r²SCAN+rVV10 released this share of a whole cycle's measured heat, which includes the film's condensation: 72% for Al₂O₃. RPBE has no dispersion term, so can put a state that dispersion binds, as it does a large adsorbed molecule, far too high. The methods' agreement is therefore also counted without it."], "members": [{"member": "Cl", "note": "Its own record lists a doubt.", "r²SCAN+rVV10": 0.17, "HSE06-D3(BJ)": 0.29, "rev-vdW-DF2": 0.15, "RPBE": 0.17, "ωB97M-V": 0.16}, {"member": "NMe₂", "note": "Its own record lists a doubt.", "r²SCAN+rVV10": -1.23, "HSE06-D3(BJ)": -1.11, "rev-vdW-DF2": -1.14, "RPBE": -1.42, "ωB97M-V": -1.19}], "agreement": {"margin": 0.03, "all methods but RPBE": {"on_each_member's_sign": {"agree": 2, "disagree": 0}, "on_each_pair's_order": {"agree": 1, "disagree": 0}}, "all methods": {"on_each_member's_sign": {"agree": 2, "disagree": 0}, "on_each_pair's_order": {"agree": 1, "disagree": 0}}, "HSE06-D3(BJ) against r²SCAN+rVV10": {"on_each_member's_sign": {"agree": 2, "disagree": 0}, "on_each_pair's_order": {"agree": 1, "disagree": 0}, "mean_difference": 0.12, "mean_absolute_difference_as_percent_of_the_mean_size": 17.1, "mean_absolute_difference_in_changes_between_members_as_percent_of_their_mean_size": 0.0}, "rev-vdW-DF2 against r²SCAN+rVV10": {"on_each_member's_sign": {"agree": 2, "disagree": 0}, "on_each_pair's_order": {"agree": 1, "disagree": 0}, "mean_difference": 0.035, "mean_absolute_difference_as_percent_of_the_mean_size": 7.9, "mean_absolute_difference_in_changes_between_members_as_percent_of_their_mean_size": 7.9}, "ωB97M-V against r²SCAN+rVV10": {"on_each_member's_sign": {"agree": 2, "disagree": 0}, "on_each_pair's_order": {"agree": 1, "disagree": 0}, "mean_difference": 0.015, "mean_absolute_difference_as_percent_of_the_mean_size": 3.6, "mean_absolute_difference_in_changes_between_members_as_percent_of_their_mean_size": 3.6}, "RPBE against r²SCAN+rVV10": {"on_each_member's_sign": {"agree": 2, "disagree": 0}, "on_each_pair's_order": {"agree": 1, "disagree": 0}, "mean_difference": -0.095, "mean_absolute_difference_as_percent_of_the_mean_size": 13.6, "mean_absolute_difference_in_changes_between_members_as_percent_of_their_mean_size": 13.6}}}]}